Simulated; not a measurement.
{"formula": "Fr2SiS4", "space_group": "C2/m", "property": "electric field gradients and quadrupole couplings", "method": {"name": "r²SCAN+rVV10", "program": "dft", "known_error": "In our tests on 74 crystals, 83 quadrupole couplings of various elements lay typically 10% from the measured ones, and within 25% four times in five, though small ones can be far off."}, "notes": ["The gradients are for atoms at rest. Vzz is the tensor's principal value of largest size. A coupling is the size of eQVzz/h, for the isotope's tabulated quadrupole moment Q (Stone, IAEA, INDC(NDS)-0833, 2021). A site's number counts its element's sites in the structure's order.", "We haven't compared a gradient at Fr1 and Fr2 with measurement, so the known error doesn't cover it.", "The values leave out spin–orbit coupling.", "The remaining notes are on the crystal's structure and ground state.", "Nearly all the compounds of Fr from which the hull is built are copies of like elements' compounds, so a missing competing phase is likelier than usual.", "The gap in r²SCAN+rVV10 is typically 20 to 30% too narrow, by our tests."], "values": {"sites": {"Fr1": {"Vzz_1e21_V_per_m2": 10.8, "asymmetry": 0.49}, "Fr2": {"Vzz_1e21_V_per_m2": 5.6, "asymmetry": 0.41}, "Si": {"Vzz_1e21_V_per_m2": -4.23, "asymmetry": 0.33}, "S1": {"Vzz_1e21_V_per_m2": 10.6, "asymmetry": 0.19, "Vzz_axis": "towards a neighbouring Si", "isotope": "33S", "quadrupole_coupling_size_MHz": 17.8, "highest_NQR_line_MHz": 8.98}, "S2": {"Vzz_1e21_V_per_m2": 11.7, "asymmetry": 0.02, "Vzz_axis": "towards a neighbouring Si", "isotope": "33S", "quadrupole_coupling_size_MHz": 19.7, "highest_NQR_line_MHz": 9.85}, "S3": {"Vzz_1e21_V_per_m2": 24.2, "asymmetry": 0.7, "Vzz_axis": "towards a neighbouring S", "isotope": "33S", "quadrupole_coupling_size_MHz": 40.5, "highest_NQR_line_MHz": 21.9}}}, "structure": {"cell": {"a": 14.729, "b": 7.385, "c": 9.85, "beta": 122.51}, "sites": [["Fr", "4i", 0.0818, 0, 0.3485], ["Fr", "4i", 0.3363, 0, 0.2187], ["Si", "4i", 0.3472, 0, 0.8049], ["S", "4i", 0.1959, 0, 0.7716], ["S", "4i", 0.3741, 0, 0.6207], ["S", "8j", 0.0808, 0.2657, 0.0339]], "relaxed_in": "r²SCAN+rVV10", "starting_structure": "a guess, made by putting other elements into another crystal's structure, with its cell estimated from like compounds, by learned potentials and a fit to DFT's volumes"}, "ground_state": {"method": "r²SCAN+rVV10", "program": "dft", "energy_above_hull_meV_per_atom": 0, "magnetic_order": "none"}, "notes_on_the_results": {"notes": ["By Löwdin's projections, S1's p orbital along the axis of Vzz holds 1.39 electrons, and the two across it 1.78 each on average; S2's p orbital along the axis of Vzz holds 1.39 electrons, and the two across it 1.79 each on average; S3's p orbital along the axis of Vzz holds 1.05 electrons, and the two across it 1.71 each on average. These counts move charge from anions to cations, so they compare only between sites with like neighbours, and to about 0.03 electron. In our tests such counts followed large changes of a gradient, but not always those of about 10%."]}, "run_times": {"this_property": ["r²SCAN+rVV10 single point with electric field gradients (14 atoms, 96 k-points): 41 s on 16 vCPUs (Intel Xeon).", "r²SCAN+rVV10 single point (14 atoms, 96 k-points): 32 s on 16 vCPUs (Intel Xeon).", "Together these used 19 vCPU-minutes."]}}